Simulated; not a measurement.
{"formula": "La2InSbO7", "space_group": "Imma", "property": "large polarons", "method": {"name": "r²SCAN, by Fröhlich's model and Feynman's solution of it, from the band masses, the Born charges and the vibrations at Γ", "program": "dft", "known_error": "In our tests on six simple semiconductors and halides, the electrons' coupling lay within 20% of the value that follows from measurements in five (listed by Devreese, arXiv:cond-mat/0004497) and was half of it in CuCl (whose measured phonon we took from memory), and holes, edges of d or f bands and compounds of Pb, Bi or Po weren't tested."}, "notes": ["Spin–orbit coupling is left out. Where an edge is made of the levels of In or Sb, other than s levels, it can change that carrier's mass severalfold, and the other values change with the mass.", "Masses are in electron masses, at the polar phonons' energy from each band edge, and α is the Fröhlich coupling. The model leaves out short-range forces, which can trap a carrier whatever its α.", "The remaining notes are on the crystal's structure and ground state.", "The gap in r²SCAN is typically 20 to 30% too narrow, by our tests."], "values": {"electron_frohlich_coupling": 1.74, "electron_polaron_binding_meV": 107, "electron_polaron_mass_m_e": 0.54, "hole_frohlich_coupling": 3.17, "hole_polaron_binding_meV": 201, "hole_polaron_mass_m_e": 2.6, "mean_longitudinal_polar_phonon_meV": 60}, "structure": {"cell": {"a": 7.546, "b": 7.673, "c": 10.758}, "sites": [["La", "4a", 0, 0, 0], ["La", "4c", 0.25, 0.25, 0.25], ["In", "4d", 0.25, 0.25, 0.75], ["Sb", "4b", 0, 0, 0.5], ["O", "4e", 0, 0.25, 0.1271], ["O", "4e", 0, 0.25, 0.4366], ["O", "4e", 0, 0.25, 0.8459], ["O", "16j", 0.1932, 0.0311, 0.6232]], "relaxed_in": "r²SCAN", "starting_structure": "a guess, made by putting other elements into another crystal's structure, and relaxing or resizing it with learned potentials"}, "ground_state": {"method": "r²SCAN", "program": "dft", "energy_above_hull_meV_per_atom": 0, "magnetic_order": "none"}, "notes_on_the_results": {"notes": ["ε∞ is 4.18 and ε₀ is 17.2, and 1/ε∞ − 1/ε₀, as a mean over directions, is 0.181. The longitudinal polar modes that screen most lie between 27 and 84 meV. One mean stands for them only roughly.", "Electrons, at Γ: the conductivity mass is 0.39, and α uses ⟨√m⟩² = 0.39. Summed over the polar modes, α is 1.74, and with a mean phonon of 60 meV the length √(ħ/2mω) is 12.7 Å. The polaron is bound by 107 meV, and its mass is 0.54.", "Holes, at Γ: the conductivity mass is 1.2, and α uses ⟨√m⟩² = 1.3. Summed over the polar modes, α is 3.17, and with a mean phonon of 61 meV the length √(ħ/2mω) is 6.9 Å. The polaron is bound by 201 meV, and its mass is 2.6. With the band's anisotropy, the coupling is taken to add to the polaron's mass as α = 3.66 would in a round band. By direction and band, the masses run from about 0.64 to 2.9 or more, so one mass stands for them only roughly."]}, "run_times": {"this_property": ["r²SCAN DFPT Γ-point phonons, permittivity and Born charges with their ground state (22 atoms, 48 k-points, further k-points of its own for the field's response): 78 s on 16 vCPUs (Intel Xeon).", "r²SCAN single point with band energies (22 atoms, 3×3×3 k-mesh, bands at 56 k-points): 15 s on 16 vCPUs (Intel Xeon).", "Together these used 25 vCPU-minutes."]}}